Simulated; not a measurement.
{"formula": "Ca4CoO6", "space_group": "R-3c", "property": "effective masses", "method": {"name": "r²SCAN+U without spin–orbit coupling or phonons, as the bare bands' conductivity masses, averaged over each edge's carriers at 300 K", "program": "The DFT code and BoltzTraP2 26.3.1"}, "notes": ["A carrier's mass is the harmonic mean over directions.", "The distance to the next band is the least at one k-point, among the states within 0.1 eV of the edge.", "The masses are averaged over magnetic domains.", "The moments are held in their order, which a real crystal may have lost at 300 K. Another order, even of nearly the same energy, can halve or double a heavy mass.", "These masses can depend strongly on the U, and with the same U two codes differed by a quarter in one of our tests. Real carriers in such a crystal may hop as small polarons, which are left out.", "The remaining notes are on the crystal's structure and ground state.", "In our tests on oxides, the gap in r²SCAN with a U missed measured ones by 0.5 eV on average, and was about as often too wide as too narrow.", "r²SCAN+U can choose the wrong magnetic order, or give one to a crystal that really has none."], "caution": "Some of these results are doubtful; see the notes after them.", "values": {"electron_mass_mₑ": 7.4, "electron_masses_by_direction_mₑ": {"in the ab plane": 6.8, "along c": 8.8}, "electron_density_of_states_mass_mₑ": 6.3, "effective_density_of_conduction_states_at_300_K_per_cm3": 3.9e+20, "conduction_bottom_at": "Γ", "distance_to_the_next_conduction_band_of_its_spin_eV": 0.04, "hole_mass_mₑ": 6.6, "hole_masses_by_direction_mₑ": {"in the ab plane": 7.0, "along c": 6.0}, "hole_density_of_states_mass_mₑ": 7.0, "effective_density_of_valence_states_at_300_K_per_cm3": 4.6e+20, "valence_top_at": "Γ", "distance_to_the_next_valence_band_of_its_spin_eV": 0.03}, "structure": {"cell": {"a": 9.114, "c": 11.065}, "sites": [["Ca", "6a", 0, 0, 0.25], ["Ca", "18e", 0.369, 0, 0.25], ["Co", "6b", 0, 0, 0], ["O", "36f", 0.0293, 0.1846, 0.4003]], "relaxed_in": "r²SCAN+U (U = 2.3 eV on Co)", "starting_structure": "a calculated one from the Alexandria database"}, "ground_state": {"method": "r²SCAN+U", "program": "dft", "energy_above_hull_meV_per_atom": 20, "magnetic_order": "antiferromagnetic"}, "notes_on_the_results": {"on_the_method": {"known_error": "We have no test on magnets or on bands as narrow as its electrons' and holes', whose masses depend strongly on the functional and the U, and whose real carriers often hop as small polarons."}}, "run_times": {"this_property": ["r²SCAN+U single point with band energies, 5 runs (22 atoms, 128 k-points, spin-polarised): from 39 s (bands at 101 k-points) to 71 s (bands at 287 k-points) on 16 vCPUs (AMD EPYC), summing to 4.7 min.", "BoltzTraP2, band interpolation and Boltzmann transport (22 atoms, 20 bands, 486 irreducible k-points): 15 s on 4 vCPUs (AMD EPYC).", "Together these used 76 vCPU-minutes."]}}